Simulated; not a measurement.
{"formula": "Y3MnTe", "space_group": "P2_1/m", "property": "magnetic moments under pressure", "method": {"name": "r²SCAN+rVV10, from cells of slightly less and more volume with the shape and atoms relaxed, at 0 K", "program": "dft", "known_error": "In our tests of r²SCAN on three strongly magnetic metals, the net moment's fall with pressure was within 12% of the measured one in two of them, but three times too small in YFe₂, and in 29 crystals whose d ln m/d ln V was 1 or more, another meta-GGA found no magnetic order in half, and typically differed by a factor of two in the rest."}, "notes": ["The values leave out spin–orbit coupling.", "The remaining notes are on the crystal's structure and ground state.", "r²SCAN+rVV10 can give a metal moments that are too large, or that the real one lacks, and can choose the wrong order."], "values": {"log_moment_slope_with_log_volume": 0.78, "hydrostatic_bulk_modulus_GPa": 57.1}, "structure": {"cell": {"a": 8.588, "b": 3.914, "c": 8.521, "beta": 108.85}, "sites": [["Y", "2e", 0.0767, 0.25, 0.2191], ["Y", "2e", 0.3191, 0.25, 0.9215], ["Y", "2e", 0.6601, 0.25, 0.4147], ["Mn", "2e", 0.0634, 0.25, 0.5827], ["Te", "2e", 0.6264, 0.25, 0.7744]], "relaxed_in": "r²SCAN+rVV10", "starting_structure": "a calculated one from the Alexandria database"}, "ground_state": {"method": "r²SCAN+rVV10", "program": "dft", "energy_above_hull_meV_per_atom": 38, "magnetic_order": "antiferromagnetic"}, "notes_on_the_results": {"notes": ["With 2% less and more volume (steps of 0.02 in ln V), and the shape and atoms relaxed, in the same magnetic order, the pressure changes by +1.19 and −1.10 GPa, which is a bulk modulus of 57.1 GPa. Each 1% of volume changes a by 0.35%, b by 0.30% and c by 0.33%, and the angles too.", "The integral of the spin density's size, which is 1.08 μB per atom, changes by −1.61% when squeezed and by +1.52% when stretched, so d ln m/d ln V is 0.78."]}, "run_times": {"this_property": ["r²SCAN+rVV10 relaxation in a fixed cell, 9 runs (20 atoms, 168 k-points, spin-polarised): from 2.5 min (4 steps) to 8.8 min (5 steps) on 16 vCPUs (Intel Xeon), summing to 40 min."]}}